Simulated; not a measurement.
{"formula": "Zr8CuAl2", "space_group": "P4/mmm", "property": "optical response and colour of a metal", "method": {"name": "r²SCAN", "program": "dft", "known_error": "In our tests on 21 metals, its reflectance near 633 nm missed the measured one by 4 percentage points in the median, but by 19 to 28 in copper, TiN and AuAl₂, and in an earlier test by 38 in VN."}, "notes": ["The spectrum is that of independent particles, without local fields or spin–orbit coupling. The free electrons' damping isn't calculated, but taken as 0.1 eV. The transitions between bands are smeared by 0.1 eV, and their lifetimes, which would smooth peaks and dips, are left out.", "A reflectance is a flat surface's at normal incidence, and the colour is that of its mirror reflection in daylight. They and ε are means over polarisations. The film is free-standing and has that mean ε, and the sunlight is AM1.5G. The sphere is far smaller than the wavelength, and a value for a range is a mean over photon energy. The dip is the lowest clear local minimum from 390 to 750 nm, and its place is only rough.", "The lowest plasmon is taken as the first energy at which ε₁ rises through zero with an ε₂ under 2, or under 5 if that zero is sharp. The strongest peak of energy loss can lie far higher. Over 8 eV ε₁ often grazes zero, so the plasmon can be many eV wide, and another zero could have counted. Its energy hasn't been tested against measurement."], "structure": {"cell": {"a": 4.357, "c": 12.21}, "sites": [["Zr", "2e", 0, 0.5, 0.5], ["Zr", "2g", 0, 0, 0.3192], ["Zr", "4i", 0, 0.5, 0.1411], ["Cu", "1c", 0.5, 0.5, 0], ["Al", "2h", 0.5, 0.5, 0.3158]], "relaxed_in": "r²SCAN", "starting_structure": "a calculated one from the Alexandria database"}, "values": {"unscreened_plasma_energy_of_free_electrons_eV": 2.74, "least_unscreened_plasma_energy_over_polarisations_eV": 2.24, "polarisation_of_plasmon_and_onset": "across c", "lowest_plasmon_eV": 15.25, "interband_onset_eV": null, "reflectance_percent": {"450 nm": 53, "550 nm": 59, "633 nm": 58, "650 nm": 58}, "permittivity_at_633_nm": {"ε1": -2.2, "ε2": 24}, "dip_in_reflectance": {"wavelength_nm": 420, "reflectance_percent": 51}, "interband_ε2": {"0.5 eV": 86, "0.75 eV": 62, "1 eV": 48, "1.25 eV": 41, "1.5 eV": 31, "2 eV": 23, "3 eV": 15, "5 eV": 6.9}, "plasmonic_quality_−ε1/ε2_at_633_nm": 0.09, "colour_CIELAB": {"L*": 81, "a*": -3, "b*": 4, "C*": 5}, "sunlight_absorbed_by_an_opaque_piece_percent": 38, "daylight_through_a_10_nm_film_percent": 19, "width_of_hyperbolic_range_eV": 0.0, "absorption_of_a_small_sphere_in_water_um2_per_um3": {"400 to 700 nm": 15, "700 to 1350 nm": 4.2}, "mean_interband_ε2_from_800_to_2500_nm": 51}, "ground_state": {"method": "r²SCAN", "program": "dft", "energy_above_hull_meV_per_atom": 93, "magnetic_order": "none"}, "notes_on_the_results": {"notes": ["The free electrons' plasma energy is 2.74 eV (3.0 across c and 2.2 along c). The plasmon is given for light polarised across c, where the crystal conducts best. That polarisation's ε₁ first rises through zero at 1.88 eV, but with an ε₂ of 22 that is too damped to count as a plasmon. The lowest zero that is sharp, or has little loss, is the plasmon at 15.25 eV.", "Up to 8 eV, the mean ε₂ of the transitions between bands has a local peak of 6.9 at 7.3 eV. For light polarised across c, the ε₂ of the transitions between bands is already over 1 at 0.3 eV, the lowest energy that is looked at, so no onset is given. A clear window, in which it stays under 1 just above the plasmon, is looked for only where the plasmon lies under 5 eV.", "At 633 nm, depending on the polarisation, it reflects 56% across c and 62% along c, a contrast of 6 points.", "The absorption of a small sphere of it in water has no strong, clear peak between 0.5 and 5 eV, but rises to 78 μm² per μm³ by 5 eV. The sphere's plasmon needs ε₁ near −3.5 and a small ε₂.", "From 0.3 eV, the lowest energy that is looked at, to 1.51 eV, ε₁ is negative for one polarisation and positive for another, and that is the widest of several such stretches. But to count as hyperbolic it has to be larger in size than ε₂ in both, and no such range is 0.05 eV wide. Within that stretch it comes nearest at 1.24 eV, where ε is −10 + 43i across c and 10 + 42i along c."]}, "run_times": {"this_property": ["r²SCAN single point with independent-particle optics (11 atoms, 256 k-points, 128-point k-mesh for the optics, 169 bands, k·p interpolation between the k-points): 3.0 min on 4 vCPUs (Intel Xeon)."]}}